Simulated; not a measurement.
{"formula": "CaGdCuTeSe2", "space_group": "Cmcm", "property": "effective masses", "method": {"name": "r²SCAN+rVV10 without spin–orbit coupling or phonons, as the bare bands' conductivity masses, averaged over each edge's carriers at 300 K", "program": "The DFT code and BoltzTraP2 26.3.1", "known_error": "We have no test on magnets, whose masses depend strongly on the functional."}, "notes": ["A carrier's mass is the harmonic mean over directions.", "The distance to the next band is the least at one k-point, among the states within 0.1 eV of the edge.", "Spin–orbit coupling on its heavy atoms can change the masses markedly.", "The moments are held in their order, which a real crystal may have lost at 300 K. Another order, even of nearly the same energy, can halve or double a heavy mass.", "Coordinates of k are in the reciprocal axes of the conventional cell.", "The remaining notes are on the crystal's structure and ground state.", "Without spin–orbit coupling, a narrow gap in r²SCAN+rVV10 of a compound of Sb, Te, Hg or Tl can be too wide as well as too narrow.", "r²SCAN+rVV10 can choose the wrong magnetic order, or give one to a crystal that really has none."], "caution": "The crystal's structure or ground state is in some doubt; see the notes after the results.", "values": {"electron_mass_mₑ": 0.74, "electron_masses_by_direction_mₑ": {"along a": 0.31, "along b": 1.7, "along c": 3.5}, "electron_density_of_states_mass_mₑ": 1.5, "effective_density_of_conduction_states_at_300_K_per_cm3": 4.4e+19, "conduction_bottom_at": "zone-boundary point k = (0, 1, 0)", "distance_to_the_next_conduction_band_of_its_spin_eV": 0.41, "hole_mass_mₑ": 0.59, "hole_masses_by_direction_mₑ": {"along a": 0.23, "along c": 1.3, "along b": 42}, "hole_density_of_states_mass_mₑ": 1.7, "effective_density_of_valence_states_at_300_K_per_cm3": 5.3e+19, "valence_top_at": "zone-boundary point k = (0, 1, 0)", "distance_to_the_next_valence_band_of_its_spin_eV": 0.13}, "structure": {"cell": {"a": 4.055, "b": 13.561, "c": 11.159}, "sites": [["Ca", "4c", 0, 0.2192, 0.25], ["Gd", "4a", 0, 0, 0], ["Cu", "4c", 0, 0.5238, 0.25], ["Te", "4c", 0, 0.9014, 0.25], ["Se", "8f", 0, 0.3642, 0.5788]], "relaxed_in": "r²SCAN+rVV10", "starting_structure": "a calculated one from the Open Quantum Materials Database"}, "ground_state": {"method": "r²SCAN+rVV10", "program": "dft", "energy_above_hull_meV_per_atom": 47, "magnetic_order": "antiferromagnetic", "kind_of_order_is_decided_in_this_method": false}, "notes_on_the_results": {"notes": ["The remaining notes are on the crystal's structure and ground state.", "The magnetic order is undecided, since the lowest states are too close to rank with confidence.", "The gap depends on the order: in r²SCAN+rVV10 and on the same k-points, another state, with a net moment of 7.0 μB per formula unit, has a gap that is 0.17 eV narrower."]}, "run_times": {"this_property": ["r²SCAN+rVV10 single point with band energies, 7 runs (12 atoms, 144 k-points, spin-polarised): from 21 s (bands at 1 k-point) to 73 s (bands at 320 k-points) on 16 vCPUs (Intel Xeon), summing to 6.2 min.", "BoltzTraP2, band interpolation and Boltzmann transport (12 atoms, 12 bands, 658 irreducible k-points): 26 s on 4 vCPUs (AMD EPYC).", "Together these used 1.7 vCPU-hours."]}}